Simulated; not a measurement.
{"material": "Pm-3m LaAlO₃(110), distorted by relaxation, on Im-3m W(110)", "what": "A dielectric film's permittivity, and the inverse capacitance of its ideal interface, calculated in r²SCAN+rVV10", "check_against_measurements": "The interface capacitance from this method failed its check against measurements, so it is only an ideal, abrupt interface's and shouldn't be taken for a real device's. On six measured capacitors it did worse than guessing, being about 60 m²/F too low for two of amorphous Al₂O₃, for which sapphire stood in, and from 7 too low to 9 too high for the others. The permittivities were far better than guessing, but also missed the bars that were set beforehand: the static one through a few crystals with soft modes, and the electronic one narrowly.", "cell": {"method": "Both lattices are from r²SCAN+rVV10 in VASP, and the electrode is strained to fit the film. This is the pair's smallest fit, whose faces needn't be those that would grow. The learned potential PET-MAD, with D3's dispersion, relaxed 32 placings and chose the endings and how the two lie. r²SCAN+rVV10 in our DFT code then relaxed the stack to 0.01 eV/Å, within any symmetry that it nearly had, and with the electrode's last 3 Å held where that potential left it. The DFT runs have no spin. It wasn't searched for unstable modes, and nothing tests whether the two would react.", "film": {"bulk_lattice_lengths_A": [3.775, 3.775, 3.775], "atoms": 80, "thickness_between_outer_atoms_A": 21.0, "plane_at_the_interface_before_relaxing": "2 O"}, "electrode": {"bulk_lattice_lengths_A": [3.159, 3.159, 3.159], "atoms": 30, "thickness_between_outer_atoms_A": 9.1, "plane_at_the_interface_before_relaxing": "6 W", "strain_in_the_plane": "−2.4% and −2.4%"}, "shortest_distance_across": "2.18 Å, from the electrode's W to the film's O"}, "warnings": ["Some of these results are doubtful; see the notes after them."], "definitions": "The permittivity is along the film's normal. For a film of thickness t, 1/C per area is t/(ε ε₀) plus this one interface's inverse capacitance, and a capacitor's other interface adds its own. t counts from where the film would begin if all its atoms had the density of its middle, and each Å by which that plane is moved into the film adds 11.29/ε m²/F. A negative value only means that the film acts thinner than t. The added oxide thickness is the same quantity in Å of SiO₂. The electrode's imperfect screening is included. A small part of that, the Fermi level's rise within its bands, was worked out from its levels outside the program. Here t counts from 1.57 Å above the electrode's highest atom. Our DFT code's own output counts t from the input's dielectric_boundary, midway between the two sides, and lacks that small part, so it prints another value.", "with_relaxed_ions": {"method": "r²SCAN+rVV10, on 5×4 k-points with 0.15 eV of Gaussian smearing. A charged sheet over the film draws in 3×10¹² electrons per cm², and the values come from a straight line through the potential's change in the film. The ions relax in its field, at 0 K, with the film free along its normal and in shear but clamped in its plane. Constant forces cancel those that the first relaxation left.", "program": "Our DFT code (PAW, 500 eV)", "known_error": "The permittivity was a median of 4% from measurements at room temperature, on 39 crystals, but four of the five measured above 30 came out 18 to 110% too high. The inverse capacitance failed its check, and in trials on about 40 stacks a thicker film, a tighter relaxation or an electrode's finer k-mesh moved it by up to 0.8 m²/F, but for one that then fell into another structure.", "errors_from_the_lines_bend_and_any_leak_alone": {"permittivity": 0.2, "inverse_capacitance_m2_per_F": 0.04}, "static_permittivity": 27.5, "inverse_interface_capacitance_m2_per_F": 0.4, "added_oxide_thickness_A": 0.1}, "with_frozen_ions": {"method": "r²SCAN+rVV10, on 5×4 k-points with 0.15 eV of Gaussian smearing. A charged sheet over the film draws in 3×10¹² electrons per cm², and the values come from a straight line through the potential's change in the film. The ions are frozen.", "program": "Our DFT code (PAW, 500 eV)", "known_error": "The permittivity was 5% too high on average, against 36 measured crystals. This inverse capacitance wasn't compared with measurements. A k-mesh twice as fine moved it by up to 0.3 m²/F on ten electrodes. VASP repeated it within 0.5 on five of the six stacks that had a value in both codes.", "errors_from_the_lines_bend_and_any_leak_alone": {"permittivity": 0.02, "inverse_capacitance_m2_per_F": 0.1}, "electronic_permittivity": 4.45, "inverse_interface_capacitance_m2_per_F": -1.2, "added_oxide_thickness_A": -0.4}, "bulk_crystal": {"method": "The dielectric response of the film's bulk crystal in r²SCAN+rVV10, along the film's normal, at 0 K and in a fixed cell", "program": "our DFT code", "known_error": "Against measurements, the electronic value was 5% too high on average (41 crystals). The static one was a median of 5% off (43), but up to 60% too high where a mode is soft, and over three times too high in rutile.", "pressure_at_this_lattice_GPa": 0.5, "static_permittivity": 29.5, "electronic_permittivity": 4.48}, "structure": {"about": "As relaxed above. The first 80 atoms are the film's.", "cell_in_the_plane_A": [[0.0, 5.338], [-7.55, 0.0]], "symbols": "O La Al O O O La Al O O O La Al O O O La Al O O O La Al O O O La Al O O O La Al O O O La Al O O O La Al O O O La Al O O O La Al O O O La Al O O O La Al O O O La Al O O O La Al O O O La Al O O W W W W W W W W W W W W W W W W W W W W W W W W W W W W W W", "positions_A": "-2.01 1.83 37.74; -3.90 2.80 36.83; -2.00 0.35 36.67; -3.90 5.45 36.79; -2.05 4.12 35.57; -1.92 1.40 35.21; -3.90 5.50 34.08; -2.01 2.86 34.07; -3.90 2.76 34.11; -1.95 1.61 32.62; -2.13 4.26 32.81; -3.90 2.85 31.40; -2.02 5.53 31.38; -3.90 5.65 31.35; -2.11 4.13 30.10; -1.89 1.46 29.98; -3.90 0.17 28.72; -2.01 2.84 28.70; -3.90 2.69 28.72; -1.91 1.55 27.32; -2.13 4.22 27.41; -3.90 2.85 26.04; -2.02 0.17 26.03; -3.90 0.33 26.02; -2.13 4.14 24.73; -1.90 1.47 24.64; -3.90 0.17 23.37; -2.01 2.85 23.35; -3.90 2.69 23.35; -1.91 1.57 21.94; -2.10 4.23 22.07; -3.90 2.84 20.70; -2.02 5.51 20.68; -3.90 0.32 20.71; -2.12 4.11 19.43; -1.96 1.41 19.20; -3.91 5.51 18.03; -2.02 2.89 18.03; -3.89 2.71 18.05; -2.03 4.28 16.78; -5.80 1.83 37.74; -7.68 2.81 36.79; -5.81 0.35 36.67; -7.68 5.34 36.86; -5.76 4.12 35.57; -5.88 1.40 35.21; -0.13 5.49 34.01; -5.79 2.86 34.07; -7.68 2.98 34.03; -5.86 1.60 32.63; -5.68 4.26 32.80; -0.13 2.84 31.36; -5.78 5.53 31.38; -0.13 5.38 31.41; -5.70 4.14 30.09; -5.91 1.47 29.99; -0.13 0.18 28.69; -5.79 2.84 28.70; -0.13 3.00 28.69; -5.89 1.54 27.33; -5.67 4.21 27.40; -0.13 2.84 26.01; -5.79 0.17 26.03; -0.13 0.02 26.04; -5.68 4.15 24.73; -5.90 1.48 24.65; -0.13 0.18 23.34; -5.79 2.85 23.35; -0.13 2.99 23.37; -5.90 1.56 21.96; -5.70 4.22 22.07; -0.13 2.84 20.67; -5.79 5.51 20.68; -7.68 5.40 20.68; -5.68 4.12 19.43; -5.85 1.42 19.23; -0.14 5.49 17.99; -5.78 2.89 18.06; -0.13 2.92 18.15; -5.79 4.29 16.81; -0.74 1.19 6.00; -2.00 0.30 8.20; -0.74 1.19 10.48; -2.00 0.30 12.74; -0.74 1.21 14.92; -3.25 2.08 6.00; -4.51 1.19 8.20; -3.26 2.08 10.48; -4.52 1.20 12.78; -3.26 2.05 14.99; -5.77 2.97 6.00; -7.03 2.08 8.20; -5.77 2.97 10.48; -7.02 2.08 12.77; -5.76 2.96 15.08; -0.74 3.86 6.00; -2.00 2.97 8.20; -0.74 3.86 10.48; -2.00 2.97 12.74; -0.80 3.83 15.02; -3.25 4.75 6.00; -4.51 3.86 8.20; -3.26 4.75 10.48; -4.53 3.86 12.77; -3.20 4.78 14.95; -5.77 0.30 6.00; -7.03 4.75 8.20; -5.77 0.30 10.49; -7.02 4.74 12.77; -5.80 0.31 15.11"}, "notes_on_the_results": {"warnings": ["In the film's middle, bonds have changed by 0.07 Å rms and the spacing by +0.2%. So it is no longer quite the named crystal."]}, "run_times": ["structure search with the learned potential PET-MAD and D3 (110 atoms): 297 s on 16 vCPUs (AMD EPYC).", "r²SCAN+rVV10 relaxation of the stack in our DFT code (110 atoms): 1,633 s on 16 vCPUs (AMD EPYC).", "r²SCAN+rVV10 gating of the stack with frozen ions in our DFT code (110 atoms): 911 s on 16 vCPUs (AMD EPYC).", "r²SCAN+rVV10 gating of the stack with relaxed ions in our DFT code (110 atoms): 3,064 s on 32 vCPUs (AMD EPYC).", "r²SCAN+rVV10 dielectric response of the bulk crystal in our DFT code (5 atoms): 20 s on 16 vCPUs (AMD EPYC)."]}